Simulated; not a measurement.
{"reaction": "[Ce(H₂O)₉]⁴⁺ + HPO₄²⁻ ⇌ [Ce(H₂PO₄)(OH)(H₂O)₆]²⁺ + 2 H₂O", "what": "Binding of HPO₄²⁻, to give Ce(IV) with 1 × phosphate, at a net charge of +2", "ligand": {"name": "phosphate", "as_a_neutral_molecule": "H₃PO₄", "SMILES_without_its_movable_protons,_and_with_its_donors_numbered": "[O-:1]P([O-:2])([O-:3])=[O:4]"}, "about": "An equilibrium in water at 25 °C and infinite dilution, of the sort that decides what wet etches, cleans and polishes dissolve and keep in solution. A complex here has one central atom, and is given in its lowest form found, with whatever number of bound waters that has. Ions and ligands are crossed to fill series, so many of these species would really precipitate, polymerise or react further, or form too slowly to be seen, and none of that is considered.", "series": ["Binding of HPO₄²⁻, to give M(IV) with 1 × phosphate, at a net charge of +2", "Binding of L, with a charge of −2, to give Ce(IV) with 1 × L, at a net charge of +2", "Binding of HPO₄²⁻, to give Ce(IV) with n × phosphate, at a net charge of +4 − 2n"], "method": {"solvent": "There are two models of the water, both inside a continuum. The fuller one gives each solute 12 explicit outer waters, beyond any that are bound to its centre. The other has no outer waters. The continuum has no hydrogen bonds, and hydrates small or highly charged ions too weakly, so without outer waters a reaction that neutralises charge is often too favourable by many powers of ten.", "structures": "The learned potential OrbMol-v2, with a cheap continuum and corrections from DFT, searched the number of bound waters, the donors, the protons' places, the shape and the conformation. The lowest forms were then relaxed in B3LYP-D4 by PySCF, in C-PCM water with SMD's radii, with def2-SVP on H to F, def2-TZVP on heavier atoms (less the main groups' f functions), and diffuse functions on N, chalcogens and halogens. They were ranked by their free energy in ωB97M-V, the main method, less 8 kJ/mol for each bound water, which is our estimate of its gain from outer waters. The lowest was given outer waters, as were any close second and any likely form with one or two more bound waters, which may last only among outer ones. The lowest of those was then taken, by that method and the potential's vibrations, or by DFT's own where those were in doubt. It's used in every method. The model with no outer waters uses the form from which that cluster was begun, which needn't be its own lowest. Except under its clusters, a species is described below as it is with no outer waters.", "outer_waters": "The learned potential searched about 250 arrangements of the outer waters on that form, and B3LYP-D4 relaxed the whole of the likeliest cluster in which the solute keeps its protons and ligands. Its vibrations are from one-sided differences of DFT's forces, less the potential's estimate of their anharmonic error. A solute X has the chemical potential of X(H₂O)₁₂, less that of (H₂O)₁₂ at a twelfth of the liquid's concentration. One minimum so stands for the liquid's many arrangements. Bound waters may come off as it relaxes, which leaves more than 12 outer ones, and those further ones are subtracted at water's own chemical potential. The solute's conformation isn't searched again among the waters, so it may keep an inner hydrogen bond that they would really open. A free ligand, or an ion with only water's ligands, usually has the mean of two or three independent searches. Any CCSD(T) value with outer waters is ωB97M-V's, plus what CCSD(T) changes in the reaction without them, in which each proton is for this counted as H₃O⁺ less H₂O. There is none if a species has another form among the waters.", "free_energies": "All methods share the terms for nuclear motion: a rigid rotor with B3LYP-D4's unscaled harmonic vibrations, from differences of its forces, with Grimme's free-rotor entropy for modes under about 100 cm⁻¹. Small imaginary wavenumbers, which waters' nearly free turns often give, count as real. The terms include the spin's multiplicity and the symmetry number, which for a complex and its clusters is that of its donors on the nearest ideal polyhedron, halved if it's chiral and its ligand isn't. A linear complex has the whole molecule's, if that is larger. Other forms, conformers and orbital degeneracy aren't counted. Solutes are at 1 mol/L, and water is the pure liquid.", "stand_ins": "So it searched again, with a closed-shell element standing in for the centre, for the outer waters of [Ce(H₂O)₉]⁴⁺, and for the forms and outer waters of [Ce(H₂PO₄)(OH)(H₂O)₆]²⁺. DFT relaxed both results with the real element, and the second was taken if it was clearly lower or a new form.", "energies": "Final energies are single points by PySCF, in the def2-TZVPD basis with density fitting, in SMD's continuum of water at 25 °C, with SMD18's radii for Br and I and at least 2 Å for each metal. Elements past Kr have def2's scalar-relativistic core potentials, and there is no other relativity, no spin–orbit coupling and no counterpoise correction. The second continuum is C-PCM, with 1.2 times the van der Waals radii (1.32 Å for H, and at least 2.4 Å for metals) and no surface tensions. The values in a vacuum are on the same structures. There most ions with two or more negative charges don't bind their last electrons, which only the basis holds in. Ce has def2-TZVP, with no diffuse functions.", "water": "With outer waters, a water molecule's chemical potential is the step from (H₂O)₁₂ to (H₂O)₁₃, by the means of about 16 searches of each. Without them, it's that of one molecule in the continuum, at 55.34 mol/L.", "properties": "Charges, spins and Wiberg's bond orders are of ωB97M-V's orbitals in SMD, in intrinsic atomic orbitals that are built on the free atoms' Hartree–Fock orbitals. The frontier levels are that calculation's too, where the lowest empty one is often a diffuse state, and the dipole is about the centre of mass.", "tests": "Of 464 species that were searched again with twice the starts, 13 came out over 14 kJ/mol lower with outer waters, which is 2.5 powers of ten in a constant, and 13 as much higher. The largest fall was 25 kJ/mol. Of 925 searches of outer waters on ions that had several, 1 ended over 25 kJ/mol above their middle one, or the lower of two. Such a stray is left out, but wouldn't be noticed in a complex with a ligand, which nearly always has only one. In 189 reactions with no outer waters, ωB97M-V/def2-QZVPPD was 2.9 kJ/mol from the main method on average (4.2% of their free energies' mean size). In 189 reactions with no outer waters, ωB97M-V by Psi4 was 0.9 kJ/mol from the main method on average (1.3% of their free energies' mean size).", "runs": "The runs below include those on rival forms, whose warnings needn't apply to the forms that are used."}, "results": [{"model": "with 12 outer waters", "equation": "[Ce(H₂O)₉]⁴⁺ + HPO₄²⁻ ⇌ [Ce(H₂PO₄)(OH)(H₂O)₆]²⁺ + 2 H₂O", "known_error": "Against 553 binding constants that were measured, or follow from measured constants, ωB97M-V's values with 12 outer waters were 2.5 powers of ten off on average (50% of their mean size), with a mean error of +1.8. The other methods' average misses were: PBE0-D3(BJ) 3.3, r²SCAN-D4 2.9, CCSD(T) 2.5 (on 131). Between like-charged cases that differ only in the ion or the ligand, the 2741 changes were off by 67% of their measured mean size, and 92% of the 1754 of a power of ten or more had the right sign. Within one oxidation state, the 2708 changes were off by 67% of their measured mean size, and 92% of the 1736 of a power of ten or more had the right sign. The check of ωB97M-V, whose marks were 2 powers of ten, 50% and 85%, was missed. For the 270 with a ligand that we class, like this one, as binding by one donor, the mean error was +0.3, with a standard deviation of 1.9. For the 30 with this ligand, the mean error was −0.5, with a standard deviation of 2.0. Too few have this case's charges or this ion to give an error for those.", "scatter": "Independent searches of one solute's outer waters scatter by about 6 kJ/mol, which here is a standard deviation of about 1.4 in the value.", "log₁₀ K of binding": {"ωB97M-V": 9.1, "PBE0-D3(BJ)": 12.4, "r²SCAN-D4": 8.9}, "agreement": "The 3 methods agree in sign, and span 3.5, or 38% of ωB97M-V's value. They share the structures and the model of the water, whose errors aren't in that spread."}, {"model": "with no outer waters", "equation": "[Ce(H₂O)₉]⁴⁺ + HPO₄²⁻ ⇌ [Ce(H₂PO₄)(OH)(H₂O)₆]²⁺ + 2 H₂O", "known_error": "Against 553 binding constants that were measured, or follow from measured constants, ωB97M-V's values with no outer waters were 9.3 powers of ten off on average (185% of their mean size), with a mean error of +9.3. The other methods' average misses were: PBE0-D3(BJ) 10.0, r²SCAN-D4 10.1, LC-ωPBE-D3(BJ) 10.4, CCSD(T) 9.1 (on 188). Between like-charged cases that differ only in the ion or the ligand, the 2741 changes were off by 121% of their measured mean size, and 93% of the 1754 of a power of ten or more had the right sign. Within one oxidation state, the 2708 changes were off by 120% of their measured mean size, and 93% of the 1736 of a power of ten or more had the right sign. The check of ωB97M-V, whose marks were 2 powers of ten, 50% and 85%, was missed. For the 270 with a ligand that we class, like this one, as binding by one donor, the mean error was +6.9, with a standard deviation of 5.1. For the 30 with this ligand, the mean error was +6.5, with a standard deviation of 3.8. Too few have this case's charges or this ion to give an error for those.", "log₁₀ K of binding": {"ωB97M-V": 30.2, "PBE0-D3(BJ)": 32.9, "r²SCAN-D4": 30.9, "LC-ωPBE-D3(BJ)": 33.1}, "agreement": "The 4 methods agree in sign, and span 2.9, or 10% of ωB97M-V's value. They share the structures and the model of the water, whose errors aren't in that spread.", "in_another_continuum": {"ωB97M-V in C-PCM": 49.5}}], "free_energy's_parts_kJ_per_mol": {"ωB97M-V energy in a vacuum": -3147.9, "ωB97M-V SMD solvation": 2992.2, "B3LYP-D4 nuclear motion, with spin and symmetry": -16.9, "total with no outer waters": -172.6, "ωB97M-V change to the model with outer waters": 120.6, "total with 12 outer waters": -52.0}, "species": [{"species": "[Ce(H₂O)₉]⁴⁺", "spin": "singlet", "coordination_number": 9, "shape": "tricapped trigonal prismatic", "bonds_to_the_centre": [{"donor": "H₂O", "B3LYP-D4_lengths_Å": [2.429, 2.435, 2.435, 2.436, 2.44, 2.449, 2.452, 2.456, 2.459], "ωB97M-V_bond_orders": [0.47, 0.47, 0.47, 0.47, 0.46, 0.46, 0.44, 0.44, 0.44]}], "ωB97M-V_charges_e": {"Ce": 1.57, "H₂O, on average": 0.27}, "most_positive_proton": {"on": "O", "ωB97M-V_charge_e": 0.445, "B3LYP-D4_bond_length_Å": 0.973}, "ωB97M-V_levels_eV": {"highest filled": -12.824, "lowest empty": -3.709}, "ωB97M-V_dipole_D": 1.84, "ωB97M-V_SMD_solvation_energy_kJ_per_mol": -3161.9, "B3LYP-D4_zero_point_energy_kJ_per_mol": 577.0, "symmetry_number": 6, "searched": {"relaxations by the learned potential": 264, "constitutions ranked by DFT": 10, "forms that DFT began to relax": 6}, "other_forms": [{"form": "[Ce(H₂O)₈]⁴⁺", "spin": "singlet", "shape": "square antiprismatic", "donors": {"H₂O": 8}, "free_energy_above_it_with_no_outer_waters_kJ_per_mol": {"ωB97M-V": 5.7, "PBE0-D3(BJ)": -0.1, "r²SCAN-D4": 8.8, "LC-ωPBE-D3(BJ)": -2.1}}], "forms_compared_with_outer_waters": {"about": "Each is from its own search, and as DFT left it. Their free energies are by ωB97M-V and the learned potential's vibrations, and are unsure by about 10 kJ/mol. ", "forms": [{"form": "[Ce(H₂O)₉]⁴⁺", "spin": "singlet", "shape": "tricapped trigonal prismatic", "donors": {"H₂O": 9}, "free_energy_kJ_per_mol": 0}, {"form": "[Ce(H₂O)₈]⁴⁺", "spin": "singlet", "shape": "square antiprismatic", "donors": {"H₂O": 8}, "free_energy_kJ_per_mol": 7}]}, "its_clusters_with_outer_waters": [{"hydrogen_bonds_given_to_the_outer_waters": 18, "hydrogen_bonds_taken_from_them": 1, "ωB97M-V_charge_on_them_e": 1.22, "B3LYP-D4_bonds_to_the_centre_Å": {"H₂O": [2.387, 2.39, 2.406, 2.432, 2.459, 2.478, 2.481, 2.488, 2.496]}, "ωB97M-V_chemical_potential_less_that_with_no_outer_waters_kJ_per_mol": -79.1}, {"hydrogen_bonds_given_to_the_outer_waters": 18, "hydrogen_bonds_taken_from_them": 1, "ωB97M-V_charge_on_them_e": 1.19, "B3LYP-D4_bonds_to_the_centre_Å": {"H₂O": [2.365, 2.428, 2.446, 2.448, 2.453, 2.468, 2.47, 2.48, 2.505]}, "ωB97M-V_chemical_potential_less_that_with_no_outer_waters_kJ_per_mol": -78.7}]}, {"species": "HPO₄²⁻", "spin": "singlet", "the_ligands'_movable_protons_are_on": {"phosphoryl O": 1}, "most_positive_proton": {"on": "O", "ωB97M-V_charge_e": 0.405, "B3LYP-D4_bond_length_Å": 0.97}, "ωB97M-V_most_negative_donor's_charge_e": -1.22, "ωB97M-V_levels_eV": {"highest filled": -8.876, "lowest empty": 1.12}, "ωB97M-V_dipole_D": 5.08, "ωB97M-V_SMD_solvation_energy_kJ_per_mol": -1017.7, "B3LYP-D4_zero_point_energy_kJ_per_mol": 65.9, "symmetry_number": 1, "searched": {"relaxations by the learned potential": 176, "constitutions ranked by DFT": 1, "forms that DFT began to relax": 3}, "its_clusters_with_outer_waters": [{"hydrogen_bonds_given_to_the_outer_waters": 1, "hydrogen_bonds_taken_from_them": 10, "ωB97M-V_charge_on_them_e": -0.66, "ωB97M-V_chemical_potential_less_that_with_no_outer_waters_kJ_per_mol": -61.8}, {"hydrogen_bonds_given_to_the_outer_waters": 1, "hydrogen_bonds_taken_from_them": 8, "ωB97M-V_charge_on_them_e": -0.56, "ωB97M-V_chemical_potential_less_that_with_no_outer_waters_kJ_per_mol": -60.8}, {"hydrogen_bonds_given_to_the_outer_waters": 1, "hydrogen_bonds_taken_from_them": 10, "ωB97M-V_charge_on_them_e": -0.68, "ωB97M-V_chemical_potential_less_that_with_no_outer_waters_kJ_per_mol": -68.3}]}, {"species": "[Ce(H₂PO₄)(OH)(H₂O)₆]²⁺", "spin": "singlet", "coordination_number": 8, "shape": "dodecahedral", "bonds_to_the_centre": [{"donor": "phosphoryl O of H₂PO₄", "B3LYP-D4_lengths_Å": [2.25], "ωB97M-V_bond_orders": [0.75]}, {"donor": "OH", "B3LYP-D4_lengths_Å": [2.057], "ωB97M-V_bond_orders": [1.36]}, {"donor": "H₂O", "B3LYP-D4_lengths_Å": [2.497, 2.502, 2.506, 2.527, 2.535, 2.631], "ωB97M-V_bond_orders": [0.38, 0.37, 0.37, 0.35, 0.37, 0.28]}], "ωB97M-V_charges_e": {"Ce": 1.46, "H₂PO₄": -0.55, "OH": -0.16, "H₂O, on average": 0.21}, "the_ligands'_movable_protons_are_on": {"phosphoryl O": 2}, "most_positive_proton": {"on": "O", "ωB97M-V_charge_e": 0.442, "B3LYP-D4_bond_length_Å": 0.973}, "ωB97M-V_levels_eV": {"highest filled": -11.109, "lowest empty": -2.115}, "ωB97M-V_dipole_D": 27.5, "ωB97M-V_SMD_solvation_energy_kJ_per_mol": -1125.8, "B3LYP-D4_zero_point_energy_kJ_per_mol": 515.4, "symmetry_number": 0.5, "searched": {"relaxations by the learned potential": 880, "constitutions ranked by DFT": 109, "forms that DFT began to relax": 23}, "other_forms": [{"form": "[Ce(H₂PO₄)(OH)(H₂O)₇]²⁺", "spin": "singlet", "shape": "tricapped trigonal prismatic", "donors": {"phosphoryl O of H₂PO₄": 1, "OH": 1, "H₂O": 7}, "the_ligands'_movable_protons_are_on": {"phosphoryl O": 2}, "free_energy_above_it_with_no_outer_waters_kJ_per_mol": {"ωB97M-V": 10.9, "PBE0-D3(BJ)": 17.4, "r²SCAN-D4": 7.7, "LC-ωPBE-D3(BJ)": 19.1}}, {"form": "[Ce(H₂PO₄)(OH)(H₂O)₅]²⁺", "spin": "singlet", "shape": "square antiprismatic", "donors": {"phosphoryl O of H₂PO₄": 2, "OH": 1, "H₂O": 5}, "the_ligands'_movable_protons_are_on": {"phosphoryl O": 2}, "free_energy_above_it_with_no_outer_waters_kJ_per_mol": {"ωB97M-V": 1.5, "PBE0-D3(BJ)": 2.6, "r²SCAN-D4": 1.4, "LC-ωPBE-D3(BJ)": -1.5}}], "B3LYP-D4_harmonic_wavenumbers_cm⁻¹": "33 59 62 78 82 90 106 108 112 118 125 131 134 139 149 155 163 180 182 187 210 218 230 238 239 252 263 270 288 306 322 330 338 342 367 376 378 394 437 454 469 479 481 482 487 507 522 532 560 710 761 818 883 983 1049 1159 1246 1559 1560 1563 1567 1573 1576 3345 3538 3738 3742 3742 3743 3744 3747 3749 3797 3819 3823 3824 3824 3824", "B3LYP-D4_atoms_Å": "Ce 0.000 0.000 0.000; O -0.058 -2.240 0.207; P -1.013 -3.380 0.579; O -0.581 -4.766 0.303; O -2.409 -3.100 -0.129; O -1.256 -3.097 2.148; O 1.600 0.424 -1.222; O 0.383 2.115 1.281; O 1.957 -0.427 1.490; O -2.606 -0.363 -0.017; O -1.042 1.904 -1.253; O -0.741 -0.943 -2.224; O -0.836 -0.352 2.367; H -2.649 -2.138 -0.115; H -1.864 -3.711 2.594; H 2.009 -0.185 -1.862; H -0.321 2.783 1.235; H 0.591 2.007 2.224; H 2.716 0.172 1.394; H 1.754 -0.454 2.439; H -3.053 0.049 -0.775; H -3.059 -0.029 0.775; H -0.450 2.648 -1.453; H -1.837 2.297 -0.857; H -1.451 -1.602 -2.146; H -1.075 -0.268 -2.836; H -1.575 0.216 2.635; H -1.132 -1.279 2.501", "forms_compared_with_outer_waters": {"about": "Each is from its own search, and as DFT left it. Their free energies are by ωB97M-V and B3LYP-D4's vibrations, since the learned potential's were in doubt here.", "forms": [{"form": "[Ce(H₂PO₄)(OH)(H₂O)₆]²⁺", "spin": "singlet", "shape": "square antiprismatic", "donors": {"phosphoryl O of H₂PO₄": 1, "OH": 1, "H₂O": 6}, "the_ligands'_movable_protons_are_on": {"phosphoryl O": 2}, "free_energy_kJ_per_mol": 0}, {"form": "[Ce(H₂PO₄)(OH)(H₂O)₆]²⁺", "spin": "singlet", "shape": "dodecahedral", "donors": {"phosphoryl O of H₂PO₄": 1, "OH": 1, "H₂O": 6}, "the_ligands'_movable_protons_are_on": {"phosphoryl O": 2}, "free_energy_kJ_per_mol": 7}]}, "its_clusters_with_outer_waters": [{"hydrogen_bonds_given_to_the_outer_waters": 12, "hydrogen_bonds_taken_from_them": 4, "ωB97M-V_charge_on_them_e": 0.73, "B3LYP-D4_bonds_to_the_centre_Å": {"phosphoryl O of H₂PO₄": [2.279], "OH": [2.081], "H₂O": [2.413, 2.441, 2.533, 2.544, 2.555, 2.603]}, "ωB97M-V_chemical_potential_less_that_with_no_outer_waters_kJ_per_mol": -40.0}], "the_first_cluster's_B3LYP-D4_atoms_Å": "Ce 0.000 0.000 0.000; O -0.274 -2.243 -0.295; P -1.301 -3.347 -0.022; O -1.053 -4.672 -0.639; O -2.728 -2.806 -0.489; O -1.358 -3.400 1.575; O 1.743 0.752 -0.853; O 0.330 1.865 1.682; O 1.809 -0.966 1.271; O -2.592 -0.197 -0.136; O -1.045 2.152 -0.897; O -0.265 -0.345 -2.402; O -0.983 -0.679 2.246; H -2.827 -1.826 -0.296; H -2.163 -3.873 1.993; H 1.775 1.303 -1.651; H -0.488 2.406 1.787; H 0.628 1.608 2.590; H 2.464 -0.320 1.644; H 1.625 -1.680 1.936; H -2.943 0.299 -0.916; H -2.998 0.199 0.674; H -0.365 2.763 -1.285; H -1.691 1.941 -1.604; H -1.077 -0.793 -2.740; H -0.076 0.433 -2.986; H -1.809 -0.178 2.430; H -1.239 -1.624 2.198; O 3.461 0.977 2.243; H 3.314 1.734 1.647; H 2.872 1.155 3.007; O 0.976 3.684 -1.827; H 0.807 4.621 -2.007; H 1.553 3.662 -1.022; O 1.366 1.203 4.109; H 1.079 0.352 4.476; H 1.286 1.838 4.838; O -3.141 1.089 -2.458; H -3.090 0.238 -2.943; H -4.008 1.469 -2.663; O 0.436 1.808 -3.914; H 0.656 2.526 -3.283; H -0.282 2.164 -4.459; O -4.708 -1.971 2.468; H -5.422 -1.932 1.812; H -4.030 -1.366 2.126; O -3.449 -4.380 2.698; H -4.011 -3.568 2.614; H -3.897 -5.064 2.176; O -2.048 3.173 1.430; H -2.229 4.122 1.504; H -1.852 2.987 0.482; O 2.352 3.388 0.562; H 1.605 2.910 0.997; H 2.465 4.202 1.076; O 1.192 -3.077 2.849; H 0.305 -3.300 2.499; H 1.048 -2.881 3.787; O -2.591 -1.551 -3.184; H -2.755 -2.176 -2.452; H -2.612 -2.081 -3.996; O -3.248 0.894 2.245; H -4.088 0.946 2.725; H -2.953 1.821 2.071"}], "run_times": ["a search by a learned potential (OrbMol-v2, with a cheap continuum), with single points by B3LYP-D4 in C-PCM water in PySCF, 3 runs (3 to 31 atoms): 18 to 509 s each on 8 vCPUs (AMD EPYC).", "relaxation of the likeliest forms by B3LYP-D4 in C-PCM water, in PySCF, 5 runs (28 to 31 atoms): 909 to 3,364 s each on 16 vCPUs (AMD EPYC, Intel Xeon).", "a search by a learned potential (OrbMol-v2, with a cheap continuum), with single points and forces by B3LYP-D4 in C-PCM water in PySCF (31 atoms): 611 s on 8 vCPUs (AMD EPYC).", "relaxation of the likeliest forms by B3LYP-D4 in C-PCM water, in PySCF, 2 runs (3 to 6 atoms): 17 to 89 s each on 4 vCPUs (AMD EPYC, Intel Xeon).", "vibrations by B3LYP-D4 in C-PCM water, in PySCF, 2 runs (3 to 6 atoms): 5 to 32 s each on 4 vCPUs (AMD EPYC).", "def2-TZVPD single points in PySCF, in four functionals in SMD water, and in ωB97M-V also in C-PCM and a vacuum, 3 runs (3 to 25 atoms): 11 to 1,342 s each on 4 vCPUs (AMD EPYC, Intel Xeon).", "def2-TZVPD single points in PySCF, in four functionals in SMD water, and in ωB97M-V also in C-PCM and a vacuum, 13 runs (25 to 31 atoms): 669 to 1,678 s each on 8 vCPUs (AMD EPYC, Intel Xeon).", "vibrations by B3LYP-D4 in C-PCM water, in PySCF, 3 runs (25 to 28 atoms): 1,240 to 1,678 s each on 16 vCPUs (AMD EPYC).", "a search of outer waters by a learned potential (OrbMol-v2, with a cheap continuum), 9 runs (42 to 67 atoms): 477 to 2,015 s each on 32 vCPUs (AMD EPYC, Intel Xeon).", "relaxation with outer waters by B3LYP-D4 in C-PCM water, in PySCF, 11 runs (61 to 67 atoms): 1,048 to 3,711 s each on 32 vCPUs (AMD EPYC, Intel Xeon).", "a search of outer waters by a learned potential (OrbMol-v2, with a cheap continuum), with a closed-shell stand-in for the centre, 6 runs (61 to 67 atoms): 1,114 to 2,650 s each on 32 vCPUs (AMD EPYC, Intel Xeon).", "relaxation with outer waters in PySCF, with no result as it ran out of memory: 476 s on 16 vCPUs (AMD EPYC).", "relaxation with outer waters by B3LYP-D4 in C-PCM water, in PySCF (64 atoms): 1,196 s on 60 vCPUs (AMD EPYC).", "def2-TZVPD single points in PySCF, in three functionals in SMD water, 5 runs (61 to 64 atoms): 1,288 to 2,128 s each on 32 vCPUs (AMD EPYC, Intel Xeon).", "vibrations with outer waters by B3LYP-D4 in C-PCM water, in PySCF, 21 runs (42 to 67 atoms): 1,220 to 8,817 s each on 32 vCPUs (AMD EPYC, Intel Xeon).", "relaxation with outer waters by B3LYP-D4 in C-PCM water, in PySCF, 3 runs (42 atoms): 444 to 494 s each on 16 vCPUs (AMD EPYC).", "def2-TZVPD single points in PySCF, in three functionals in SMD water, 3 runs (42 atoms): 458 to 508 s each on 16 vCPUs (AMD EPYC).", "a search by a learned potential (OrbMol-v2, with a cheap continuum), with single points by B3LYP-D4 in C-PCM water in PySCF (31 atoms): 888 s on 16 vCPUs (AMD EPYC).", "a search by a learned potential (OrbMol-v2, with a cheap continuum), with single points and forces by B3LYP-D4 in C-PCM water in PySCF, 2 runs (31 atoms): 1,113 to 1,463 s each on 16 vCPUs (AMD EPYC).", "a search by a learned potential (OrbMol-v2, with a cheap continuum and a closed-shell stand-in for the centre), with single points and forces by B3LYP-D4 in C-PCM water in PySCF (31 atoms): 2,396 s on 16 vCPUs (AMD EPYC).", "vibrations by B3LYP-D4 in C-PCM water, in PySCF, 2 runs (28 to 31 atoms): 1,075 to 1,663 s each on 32 vCPUs (AMD EPYC).", "def2-TZVPD single points in PySCF, in three functionals in SMD water (67 atoms): 2,026 s on 60 vCPUs (AMD EPYC)."]}